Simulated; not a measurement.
{"formula": "KAs", "space_group": "P2_12_12_1", "property": "orbital make-up of the electronic states", "method": {"name": "r²SCAN+rVV10, with Löwdin's projections of the states", "program": "our DFT code", "known_error": "In our tests on 61 crystals, our DFT code and VASP agreed within 0.05 eV on a centre and 1 point on a share nine times in ten, but another choice of orbitals often changes a share by 10 to 60% of itself, and typically moves a centre by 0.1 eV, or by 0.3 for an early metal's d and 0.7 for a metal's p."}, "notes": ["Our DFT code projects the states on free atoms' orbitals, made orthogonal by Löwdin's method, and our own script averages over energy, so counts and shares are approximate.", "A shell's centre is the mean energy of the middle 80% of its filled states, over all its element's atoms, and its marks are the means around their 10% and 90% points. Its count includes its share of the bonds, so a formally empty shell has one too.", "Energies are from the valence-band top, and states are counted down to −17 eV. A shell may have gaps between its marks, so its centre is a mean and needn't be a level. Weight in a distant band can pull a mark far out, and the centre too.", "The shares of the highest filled and the lowest empty state are means over any states that are degenerate with them. Those within 0.3 eV can differ, since a flatter band nearby can outweigh that state.", "The rest of the states lies in shells that aren't named, such as most elements' outer s, or in no orbital, as between the atoms. Most metals' empty p shells aren't projected on, so their neighbours' counts and shares take in part of that weight."], "caution": "The crystal's structure or ground state is in some doubt; see the notes after the results.", "values": {"filled_shells": {"K 3p": {"electrons_per_atom": 6.0, "centre_eV": -14.78, "lower_mark_eV": -15.0, "upper_mark_eV": -14.6}, "As 4s": {"electrons_per_atom": 1.7, "centre_eV": -10.24, "lower_mark_eV": -12.5, "upper_mark_eV": -6.2}, "As 4p": {"electrons_per_atom": 3.9, "centre_eV": -2.22, "lower_mark_eV": -6.2, "upper_mark_eV": -0.5}}, "shares_within_0.3_eV_of_the_valence_band_top_percent": {"As 4p": 88, "As 4s": 1, "the rest": 11}, "shares_within_0.3_eV_of_the_conduction_band_bottom_percent": {"As 4p": 54, "As 4s": 13, "the rest": 33}, "shares_of_the_highest_filled_state_percent": {"As 4p": 91, "the rest": 9}, "shares_of_the_lowest_empty_state_percent": {"As 4p": 51, "As 4s": 14, "the rest": 34}}, "structure": {"cell": {"a": 6.398, "b": 6.62, "c": 11.515}, "sites": [["K", "4a", 0.0962, 0.1072, 0.4172], ["K", "4a", 0.1714, 0.343, 0.7838], ["As", "4a", 0.0914, 0.5633, 0.5315], ["As", "4a", 0.1726, 0.1777, 0.1142]], "relaxed_in": "r²SCAN+rVV10", "starting_structure": "a measured one from the Crystallography Open Database"}, "ground_state": {"method": "r²SCAN+rVV10", "program": "our DFT code", "energy_above_hull_meV_per_atom": 0, "magnetic_order": "none"}, "notes_on_the_results": {"notes": ["The highest energy at which K 3p holds most of the states is −14.63 eV, and the next band begins 1.90 eV above that.", "The remaining notes are on the crystal's structure and ground state.", "At its size, the gap in r²SCAN+rVV10 is typically 20 to 40% too narrow, by our tests, and can be under half the real one."]}, "run_times": {"this_property": ["Our DFT code, r²SCAN+rVV10 single point with density of states (16 atoms, 75 k-points, 405-point k-mesh for the density of states): 78 s on 16 vCPUs (Intel Xeon)."]}}